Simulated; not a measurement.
{"formula": "MgIr4", "space_group": "I4/m", "property": "orbital make-up of the electronic states", "method": {"name": "r²SCAN, with Löwdin's projections of the states", "program": "our DFT code", "known_error": "In our tests on 61 crystals, our DFT code and VASP agreed within 0.05 eV on a centre and 1 point on a share nine times in ten, but another choice of orbitals often changes a share by 10 to 60% of itself, and typically moves a centre by 0.1 eV, or by 0.3 for an early metal's d and 0.7 for a metal's p."}, "notes": ["Our DFT code projects the states on free atoms' orbitals, made orthogonal by Löwdin's method, and our own script averages over energy, so counts and shares are approximate.", "A shell's centre is the mean energy of the middle 80% of its filled states, over all its element's atoms, and its marks are the means around their 10% and 90% points. Its count includes its share of the bonds, so a formally empty shell has one too.", "Energies are from the Fermi level, and states are counted down to −12 eV. A shell may have gaps between its marks, so its centre is a mean and needn't be a level. Weight in a distant band can pull a mark far out, and the centre too.", "Densities of states are of both spins, and are converged to about 5%, except beside narrow peaks and in dips. Those at the Fermi level are averaged over about 0.1 eV, so beside a steep edge they take in its tail.", "The rest of the states lies in shells that aren't named, such as most elements' outer s, or in no orbital, as between the atoms. Most metals' empty p shells aren't projected on, so their neighbours' counts and shares take in part of that weight.", "These states are calculated without spin–orbit coupling, which would split Ir 5d."], "structure": {"cell": {"a": 6.107, "c": 3.864}, "sites": [["Mg", "2a", 0, 0, 0], ["Ir", "8h", 0.1924, 0.3986, 0]], "relaxed_in": "r²SCAN", "starting_structure": "a calculated one from the Alexandria database"}, "values": {"filled_shells": {"Ir 5d": {"electrons_per_atom": 8.0, "centre_eV": -3.47, "lower_mark_eV": -6.2, "upper_mark_eV": -0.8}}, "states_at_the_fermi_level_per_eV_per_atom": 0.56, "mean_states_per_eV_per_atom_in_ranges_from_the_fermi_level": {"−1.5 to 0 eV": 0.97, "−0.3 to 0 eV": 0.5, "0 to 0.3 eV": 0.76, "0 to 1.5 eV": 0.75}, "shares_at_the_fermi_level_percent": {"Ir 5d": 90, "the rest": 10}, "states_at_the_fermi_level_per_eV_per_atom_of_its_element": {"Ir 5d": 0.64}}, "ground_state": {"method": "r²SCAN", "program": "our DFT code", "energy_above_hull_meV_per_atom": 76, "magnetic_order": "none"}, "notes_on_the_results": {"notes": ["Within 1.5 eV of the Fermi level the density of states, per eV and atom and averaged over about 0.1 eV, is highest (1.25) at −1.15 eV. Within 1.5 eV of the Fermi level it is lowest (0.47) at −0.10 eV."]}, "run_times": {"this_property": ["Our DFT code, r²SCAN single point with density of states (5 atoms, 11×11×11 k-mesh, 20×20×20 k-mesh for the density of states): 22 s on 16 vCPUs (Intel Xeon)."]}}